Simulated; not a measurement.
{"formula": "MgZrN2", "space_group": "R-3m", "property": "point defect", "of": {"defect": "Zr on Mg's site"}, "method": {"name": "r²SCAN supercell at one k-point, searched from several starting structures in PBEsol, corrected for its size, and set against HSE06's band edges", "program": "VASP 6.6.1, with our DFT code for the band edges and the permittivity, and pydefect 0.10.1 for the correction"}, "notes": ["Charges from +2 to −2 were calculated, in a supercell of 60 atoms whose images lie 9.6 Å apart. There, at one mean-value k-point, away from Γ, VASP relaxed 20 defect structures with PBEsol, and then, with r²SCAN, the best at each charge that the defect held. A relaxation stops, often at its first step in the second functional, once it is predicted to gain under 4 meV more in the first or 8 meV in the second, and that gain is counted. One that runs out of steps may have up to 50 meV left. The size correction (after Kumagai and Oba) uses a static permittivity of 24 to 62 by axis.", "Where Zr has a partly filled d or f shell, its levels are less sure, since r²SCAN misplaces such a shell.", "Each charge's spin was chosen at a k-point that splits degenerate levels, and in PBEsol unless another came close there, so a higher one may be the true one. Only the nearest neighbours are listed, so longer bonds may be left out.", "The remaining notes are on the crystal's structure and ground state.", "The gap in r²SCAN is typically 20 to 30% too narrow, by our tests."], "caution": "Some of these results are doubtful; see the notes after them.", "structure": {"cell": {"a": 3.214, "c": 15.383}, "sites": [["Mg", "3a", 0, 0, 0], ["Zr", "3b", 0, 0, 0.5], ["N", "6c", 0, 0, 0.2461]], "relaxed_in": "r²SCAN", "starting_structure": "a calculated one from the Alexandria database"}, "values": {"host_band_gap_eV": 2.04, "stable_charges": [2, 1, 0], "transition_levels": [{"charges": "+2/+1", "above_valence_band_eV": 2.03, "below_conduction_band_eV": 0.01, "kind": "shallow donor"}, {"charges": "+1/0", "above_valence_band_eV": 2.04, "below_conduction_band_eV": 0.0, "kind": "shallow donor"}], "formation_energy_with_fermi_level_at_valence_band_top_eV": {"+2": -3.72, "+1": -1.69, "0": 0.35}, "formation_energy_with_fermi_level_in_mid_gap_eV": -1.68, "growth_for_these_energies": {"favours_the_defect": "most", "chemical_potentials_from_elements_at_0_K_eV": {"Zr": -1.72, "Mg": 0.0}, "in_equilibrium_with": ["solid MgZr₃N₄ from our own calculations"]}, "opposite_growth": {"chemical_potentials_from_elements_at_0_K_eV": {"Zr": -3.48, "Mg": -0.85}, "in_equilibrium_with": ["N₂ gas at 1000 K and 1 bar", "solid Mg₃N₂ from the Materials Project"], "adds_to_formation_energy_eV": 0.91}}, "ground_state": {"method": "r²SCAN", "program": "our DFT code", "energy_above_hull_meV_per_atom": 11, "magnetic_order": "none"}, "notes_on_the_results": {"notes": ["Aligned by the mean electrostatic potential, HSE06's valence-band top lies 0.51 eV below r²SCAN's, and its conduction-band bottom 0.08 eV above r²SCAN's, whose gap is 1.45 eV with the supercell's settings. Unless it is said below, a deep level stays put while those edges move, so its depth changes by that edge's shift.", "The level (+2/+1) is shallow: no deeper state of its electron was found by a search that began in PBEsol, and a hydrogen-like model with a calculated band mass of 0.38 free-electron masses binds it by roughly 0.01 eV. The level (+1/0) is shallow: no deeper state of its electron was found by a search that began in PBEsol, and a hydrogen-like model with a calculated band mass of 0.38 free-electron masses binds it by under 0.01 eV.", "At a charge of +2, it has 6 N at 2.24 Å, where Mg had 6 N at 2.29 Å.", "With the Fermi level at the valence-band top, the formation energy is 4.10 eV at a charge of −1 and 6.93 eV at −2. By these runs those charges are never stable, and in a larger cell the defect may not keep them.", "N₂ is taken as no richer than at 1000 K and 1 bar, and all else is at 0 K. With the Fermi level less than 1.86 eV above the valence-band top its energy is below zero, so it would form until it had pushed the Fermi level back.", "The remaining notes are on the crystal's structure and ground state.", "The crystal lies 11 meV per atom above another structure of this formula, one from the Materials Project in space group I4_1/amd."], "on_the_method": {"known_error": "This sort of defect wasn't checked systematically, but donors' levels deeper than 0.1 eV were 0.4 eV from measured ones on average, and anion vacancies' 0.6 eV; formation energies were 0.5 eV off for Schottky and Frenkel pairs, nearly all in halides, and a like calculation of neutral oxygen vacancies was 0.8 eV off."}}, "run_times": {"this_property": ["Our DFT code, r²SCAN single point (4 atoms, 196 k-points): 5 s on 4 vCPUs (AMD EPYC).", "Our DFT code, HSE06 single point with band energies (4 atoms, 432 k-points, bands at 2 k-points): 21 s on 16 vCPUs (AMD EPYC).", "Our DFT code, r²SCAN single point with band energies (4 atoms, 500 k-points, bands at 4 k-points): 5 s on 4 vCPUs (AMD EPYC).", "Our DFT code, r²SCAN DFPT Γ-point phonons, permittivity and Born charges with their ground state (4 atoms, 338 k-points, further k-points of its own for the field's response): 26 s on 4 vCPUs (AMD EPYC).", "pydefect, finite-size charge corrections, 20 runs: 2 to 3 s each on 4 vCPUs (Intel Xeon), summing to 41 s.", "Its runs, timed or not, include those on the perfect crystal, and any on an element, but not those behind its hull of competing phases."]}}